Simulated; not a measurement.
{"material": "amorphous Ge₂₂Sb₁₃S₄₄Se₂₁", "nominal_atomic_percent": {"Ge": 22.0, "S": 44.0, "Sb": 13.0, "Se": 21.0}, "how_its_cells_were_made": "A learned potential (a NEP) cooled 6 melts of about 99 atoms (starting temperature 1200 K) at 0.7 K/ps, under 0.3 GPa, and another, PET-MAD, annealed them. VASP, in r²SCAN+rVV10 without spin, then relaxed each glass's atoms and volume at 0 K. The melts were cooled under a load, which was chosen to bring six trial glasses near their measured densities. So fast a quench leaves more disorder than a real glass has, and the composition may really crystallise or unmix.", "cell": "Number 5 of 6. One cell's values scatter about the glass's.", "atoms_in_the_cell": {"Ge": 22, "S": 44, "Sb": 12, "Se": 21}, "structure": {"method": "A learned potential's quench, last relaxed in r²SCAN+rVV10 by our DFT code.", "cubic_cell_side_angstrom": 14.334, "positions_angstrom": {"Ge": [[3.88, 11.57, 5.98], [12.58, 5.57, 1.52], [5.18, 6.18, 1.96], [2.51, 3.95, 3.09], [0.81, 13.06, 5.09], [6.15, 13.53, 7.68], [4.03, 1.6, 8.85], [5.82, 2.64, 2.68], [10.15, 5.83, 7.13], [13.43, 7.34, 12.89], [11.64, 2.38, 12.2], [10.62, 2.31, 6.28], [5.0, 9.41, 0.33], [5.11, 9.15, 3.88], [8.28, 6.54, 9.88], [6.9, 12.33, 4.52], [0.92, 0.71, 2.53], [12.38, 1.77, 8.74], [12.67, 11.1, 6.51], [11.84, 8.39, 1.45], [8.99, 0.84, 3.24], [12.03, 1.81, 1.46]], "S": [[2.83, 0.01, 9.8], [10.02, 5.24, 9.28], [12.83, 12.1, 11.81], [10.17, 3.85, 12.9], [13.09, 0.07, 2.34], [7.37, 2.04, 4.18], [8.96, 8.67, 9.89], [5.19, 0.93, 1.47], [5.84, 7.35, 0.18], [7.88, 13.25, 6.32], [2.53, 3.12, 8.2], [13.01, 9.2, 14.06], [9.83, 1.39, 1.21], [6.54, 10.96, 0.32], [12.78, 2.71, 6.75], [11.71, 6.78, 11.62], [5.18, 11.5, 7.77], [13.03, 13.16, 5.76], [4.32, 3.31, 4.21], [1.98, 12.31, 6.82], [13.05, 1.78, 13.8], [7.35, 1.93, 13.3], [5.78, 7.03, 3.94], [1.03, 4.41, 4.72], [0.91, 11.85, 3.18], [5.04, 2.89, 10.38], [13.5, 9.59, 5.13], [5.0, 0.96, 6.96], [1.22, 8.58, 7.74], [3.78, 9.69, 2.16], [1.62, 2.57, 1.53], [7.1, 10.09, 4.31], [13.32, 7.28, 2.77], [1.28, 6.41, 5.08], [3.73, 9.57, 12.82], [13.4, 10.86, 8.62], [1.4, 0.83, 4.71], [10.66, 0.73, 4.69], [13.67, 0.04, 9.18], [10.67, 6.54, 0.89], [4.72, 12.84, 4.34], [3.58, 9.41, 5.47], [10.5, 0.56, 11.53], [0.6, 5.32, 8.62]], "Sb": [[10.73, 9.05, 11.57], [2.39, 6.47, 7.33], [8.27, 3.21, 11.42], [7.45, 10.23, 12.45], [4.51, 12.83, 10.77], [2.93, 7.25, 12.6], [11.16, 8.86, 4.74], [4.93, 1.89, 13.49], [2.8, 4.15, 10.43], [11.98, 12.66, 9.58], [11.02, 13.07, 13.14], [13.61, 7.42, 8.72]], "Se": [[0.77, 8.11, 11.42], [12.42, 3.66, 2.88], [10.35, 10.72, 6.39], [9.14, 8.7, 13.58], [4.56, 13.67, 13.17], [8.99, 12.17, 11.73], [12.32, 6.49, 6.51], [2.13, 13.13, 1.83], [12.91, 3.34, 10.44], [14.08, 5.34, 14.0], [8.44, 7.44, 6.62], [7.38, 5.64, 11.86], [10.8, 10.2, 2.45], [2.86, 5.8, 1.66], [9.38, 4.18, 5.63], [3.98, 6.51, 10.3], [8.23, 13.0, 2.68], [6.79, 6.51, 8.02], [6.73, 13.95, 9.91], [6.61, 4.41, 1.33], [10.06, 1.33, 8.39]]}}, "density": {"method": "The volume that VASP's r²SCAN+rVV10 gave after the learned potential's quench.", "known_error": "It was about 4% under the measured density in 32 chalcogenide glasses and films.", "g_per_cm3": 3.46}, "thermal_conductivity": {"method": "Calculated by the harmonic theory of Allen and Feldman, in r²SCAN+rVV10 without spin, by our plane-wave PAW DFT code. That relaxed the cell's atoms again at its volume, to 0.003 eV/Å, and found its force constants by perturbation theory, at 300 eV and Γ. They were interpolated to 4×4×4 wavevectors, with the long-ranged forces of the Born charges. A mode's diffusivity sums its couplings to the others by the heat flux, and we gave that sum's delta function a Gaussian's standard deviation of 0.52 meV, which is four spacings of the lower half of the modes. The modes have Bose–Einstein statistics, and the structure is frozen at every temperature. Anharmonicity, the long free paths of sound waves, any electrons' heat and a film's interfaces are left out.", "known_error": "It usually reads low, and it failed its check on changes. For about 35 chalcogenide glasses and films at room temperature, it gave a median of about 0.75 of the measured value, and 0.6 to 1.15 for eight in ten. Most bulk selenides read about 0.7, as did Ge₂Sb₂Te₅, the best-measured film, while one laboratory's films and two Te-rich glasses mostly read high. It followed the changes among bulk Ge–Ga–Se glasses, but among like tellurides it did worse than assuming none. Other temperatures are unchecked, and many such glasses soften or crystallise below 600 K.", "at_300_k_w_per_m_k": 0.16, "along_x_y_and_z_at_300_k_w_per_m_k": [0.138, 0.173, 0.17], "by_temperature_w_per_m_k": {"100 K": 0.134, "150 K": 0.147, "200 K": 0.154, "250 K": 0.158, "300 K": 0.16, "400 K": 0.163, "500 K": 0.164, "600 K": 0.165}}, "dielectric_response": {"method": "Perturbation theory in r²SCAN+rVV10 by our DFT code, on one shifted k-point, with the ions' part from the harmonic modes at Γ. One soft mode can dominate that part in a cell.", "known_error": "These weren't checked against measurements, and defect levels in a quenched cell's gap can inflate them. In 99 chalcogenide cells the electronic constant was a median 6% above that of a method in VASP, and the static one 9%.", "electronic_dielectric_constant": 5.39, "static_dielectric_constant": 8.5, "mean_born_charges_e": {"Ge": 2.62, "S": -1.45, "Sb": 2.47, "Se": -1.12}}, "run_times": ["r²SCAN+rVV10 relaxation, perturbation theory with a field and Allen–Feldman sums in our DFT code (99 atoms): 805 s on 16 vCPUs (AMD EPYC)."]}